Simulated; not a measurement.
{"formula": "K2FeGe3Se8", "space_group": "P2_1", "property": "cell", "units": {"volume": "Å³ per atom", "a": "Å", "b": "Å", "c": "Å", "β": "degrees"}, "notes": ["A calculated cell leaves out zero-point and thermal expansion, unless its method names them.", "The starting structure is a calculated one from the Materials Project, with 56 atoms in the primitive cell.", "The ground states with a U are in PBE+U (U = 3.5 eV on Fe).", "Each ground state has the lowest of a few collinear magnetic orders, which needn't be the real crystal's.", "A method without structure_from relaxed the crystal itself. Its time sums all of its runs on this crystal, with any search of magnetic orders. A method with structure_from starts from that ground state, whose runs its time leaves out, and so does one with relaxed_again_from, which then relaxes the crystal by its own method. Runs on elements and free atoms, which many crystals share, are mostly left out too. Machines differ, so like runs' times can differ severalfold. K-points are counted before symmetry."], "notes_on_several_methods": [{"methods": ["LDA", "PBEsol", "optB86b-vdW", "PBE+D3", "rev-vdW-DF2", "vdW-DF-cx", "vdW-DF3-opt2"], "note": "The ground state's runs didn't search the filling of the open d or f shell, so a state of lower energy, perhaps with a gap, may have been missed."}], "caution": "Some of these results are doubtful; see the notes after them.", "calculated": {"the local density approximation": [{"method": "LDA", "program": "our DFT code", "values": {"volume": 25.96, "a": 7.262, "b": 11.717, "c": 17.185, "β": 96.11}, "magnetic_order": "antiferromagnetic", "vCPU_hours": 50, "longest_run": "Our DFT code, LDA single point with band energies (112 atoms, 36 k-points, bands at 57 k-points, spin-polarised): 51 min on 16 vCPUs (Intel Xeon)"}], "GGAs": [{"method": "BLYP", "program": "our DFT code", "caution": "Some of these results are doubtful; see the notes after them.", "values": {"volume": 34.75, "a": 7.774, "b": 13.605, "c": 18.574, "β": 97.87}, "magnetic_order": "ferrimagnetic", "vCPU_hours": 23, "longest_run": "Our DFT code, BLYP relaxation (56 atoms, 16 k-points, spin-polarised, 8 steps): 14 min on 16 vCPUs (Intel Xeon)"}, {"method": "PBE", "program": "VASP 6.6.1", "values": {"volume": 30.92, "a": 7.551, "b": 12.924, "c": 17.879, "β": 97.01}, "magnetic_order": "antiferromagnetic, undecided"}, {"method": "PBE", "program": "our DFT code", "values": {"volume": 30.87, "a": 7.553, "b": 12.901, "c": 17.872, "β": 96.88}, "magnetic_order": "antiferromagnetic", "vCPU_hours": 33, "longest_run": "Our DFT code, PBE single point with band energies (112 atoms, 15 k-points, bands at 27 k-points, spin-polarised): 55 min on 16 vCPUs (Intel Xeon)"}, {"method": "PBEsol", "program": "our DFT code", "values": {"volume": 27.78, "a": 7.392, "b": 12.136, "c": 17.434, "β": 95.85}, "magnetic_order": "antiferromagnetic, undecided", "vCPU_hours": 42, "longest_run": "Our DFT code, PBEsol single point with band energies (112 atoms, 30 k-points, bands at 59 k-points, spin-polarised): 33 min on 16 vCPUs (AMD EPYC)"}, {"method": "PBEsol", "program": "VASP 6.6.1", "values": {"volume": 27.76, "a": 7.388, "b": 12.128, "c": 17.442, "β": 95.87}, "magnetic_order": "antiferromagnetic, undecided"}, {"method": "revPBE", "program": "our DFT code", "caution": "Some of these results are doubtful; see the notes after them.", "values": {"volume": 34.28, "a": 7.693, "b": 13.798, "c": 18.226, "β": 97.13}, "magnetic_order": "ferrimagnetic", "vCPU_hours": 23, "longest_run": "Our DFT code, revPBE single point (112 atoms, 18 k-points, spin-polarised): 7.7 min on 16 vCPUs (AMD EPYC)"}, {"method": "RPBE", "program": "our DFT code", "caution": "Some of these results are doubtful; see the notes after them.", "values": {"volume": 34.87, "a": 7.726, "b": 13.906, "c": 18.322, "β": 97.31}, "magnetic_order": "ferrimagnetic", "vCPU_hours": 23, "longest_run": "Our DFT code, RPBE relaxation (56 atoms, 16 k-points, spin-polarised, 8 steps): 11 min on 16 vCPUs (AMD EPYC)"}], "GGAs with dispersion forces": [{"method": "optB86b-vdW", "program": "VASP 6.6.1", "values": {"volume": 28.09, "a": 7.407, "b": 12.16, "c": 17.578, "β": 96.5}, "magnetic_order": "antiferromagnetic, undecided"}, {"method": "PBE+D3", "program": "our DFT code", "caution": "Some of these results are doubtful; see the notes after them.", "values": {"volume": 27.58, "a": 7.38, "b": 12.042, "c": 17.482, "β": 96.1}, "magnetic_order": "antiferromagnetic, undecided", "vCPU_hours": 32, "longest_run": "Our DFT code, PBE+D3 single point with band energies (56 atoms, 60 k-points, bands at 106 k-points, spin-polarised): 12 min on 16 vCPUs (AMD EPYC)"}, {"method": "rev-vdW-DF2", "program": "VASP 6.6.1", "values": {"volume": 28.27, "a": 7.422, "b": 12.193, "c": 17.614, "β": 96.61}, "magnetic_order": "antiferromagnetic, undecided"}, {"method": "vdW-DF-cx", "program": "VASP 6.6.1", "values": {"volume": 27.77, "a": 7.395, "b": 12.094, "c": 17.475, "β": 95.82}, "magnetic_order": "antiferromagnetic, undecided"}, {"method": "vdW-DF3-opt2", "program": "VASP 6.6.1", "values": {"volume": 27.85, "a": 7.396, "b": 12.089, "c": 17.559, "β": 96.53}, "magnetic_order": "antiferromagnetic, undecided"}], "meta-GGAs": [{"method": "LAK", "program": "VASP 6.6.1", "values": {"volume": 30.4, "a": 7.595, "b": 12.557, "c": 18.015, "β": 97.69}, "magnetic_order": "ferrimagnetic, undecided"}, {"method": "MS2", "program": "VASP 6.6.1", "values": {"volume": 29.39, "a": 7.445, "b": 12.651, "c": 17.607, "β": 97.01}, "magnetic_order": "ferrimagnetic, undecided"}, {"method": "r²SCAN", "program": "our DFT code", "values": {"volume": 29.59, "a": 7.48, "b": 12.611, "c": 17.708, "β": 97.17}, "magnetic_order": "antiferromagnetic", "vCPU_hours": 35, "longest_run": "Our DFT code, r²SCAN single point with band energies (112 atoms, 18 k-points, bands at 41 k-points, spin-polarised): 23 min on 16 vCPUs (AMD EPYC)"}, {"method": "r²SCAN", "program": "VASP 6.6.1", "values": {"volume": 29.62, "a": 7.475, "b": 12.629, "c": 17.711, "β": 97.24}, "magnetic_order": "ferrimagnetic, undecided"}, {"method": "r²SCAN+D3", "program": "our DFT code", "caution": "Some of these results are doubtful; see the notes after them.", "values": {"volume": 28.27, "a": 7.404, "b": 12.267, "c": 17.565, "β": 97.14}, "magnetic_order": "antiferromagnetic", "vCPU_hours": 33, "longest_run": "Our DFT code, r²SCAN+D3 single point with band energies (112 atoms, 18 k-points, bands at 42 k-points, spin-polarised): 24 min on 16 vCPUs (AMD EPYC)"}, {"method": "r²SCAN+D4", "program": "our DFT code", "values": {"volume": 28.62, "a": 7.426, "b": 12.35, "c": 17.608, "β": 97.06}, "magnetic_order": "antiferromagnetic", "vCPU_hours": 29, "longest_run": "Our DFT code, r²SCAN+D4 single point with band energies (112 atoms, 18 k-points, bands at 42 k-points, spin-polarised): 21 min on 16 vCPUs (AMD EPYC)"}, {"method": "r²SCAN+rVV10", "program": "our DFT code", "values": {"volume": 28.25, "a": 7.405, "b": 12.256, "c": 17.564, "β": 97.01}, "magnetic_order": "antiferromagnetic", "vCPU_hours": 34, "longest_run": "Our DFT code, r²SCAN+rVV10 single point with band energies (112 atoms, 18 k-points, bands at 42 k-points, spin-polarised): 25 min on 16 vCPUs (AMD EPYC)"}], "functionals with a Hubbard U": [{"method": "PBE+U", "program": "our DFT code", "values": {"volume": 31.29, "a": 7.577, "b": 12.999, "c": 17.921, "β": 96.9}, "magnetic_order": "ferrimagnetic", "vCPU_hours": 24, "longest_run": "Our DFT code, PBE+U single point (56 atoms, 36 k-points, spin-polarised): 7.5 min on 16 vCPUs (Intel Xeon)"}], "hybrid functionals": [{"method": "B3LYP", "program": "our DFT code", "caution": "Some of these results are doubtful; see the notes after them.", "values": {"volume": 33.66, "a": 7.701, "b": 13.502, "c": 18.314, "β": 98.16}, "magnetic_order": "ferrimagnetic, undecided", "vCPU_hours": 147, "longest_run": "Our DFT code, B3LYP single point (56 atoms, 2 k-points, spin-polarised): 1.9 h on 32 vCPUs (Intel Xeon)"}, {"method": "HSE06", "program": "our DFT code", "values": {"volume": 31.03, "a": 7.542, "b": 13.039, "c": 17.831, "β": 97.71}, "magnetic_order": "ferrimagnetic, undecided", "vCPU_hours": 159, "longest_run": "Our DFT code, HSE06 single point (56 atoms, 2 k-points, spin-polarised): 2.1 h on 32 vCPUs (Intel Xeon)"}, {"method": "HSE06+D3", "program": "our DFT code", "caution": "Some of these results are doubtful; see the notes after them.", "values": {"volume": 27.18, "a": 7.322, "b": 12.028, "c": 17.431, "β": 97.52}, "magnetic_order": "ferrimagnetic, undecided", "vCPU_hours": 134, "longest_run": "Our DFT code, HSE06+D3 single point (56 atoms, 2 k-points, spin-polarised): 89 min on 32 vCPUs (Intel Xeon)"}, {"method": "HSEsol", "program": "our DFT code", "values": {"volume": 28.78, "a": 7.422, "b": 12.458, "c": 17.571, "β": 97.23}, "magnetic_order": "ferrimagnetic, undecided", "vCPU_hours": 1244, "longest_run": "Our DFT code, HSEsol single point with band energies, unfinished (56 atoms, 4 k-points, bands at 1 k-point, spin-polarised): 10 h on 32 vCPUs (AMD EPYC)"}, {"method": "PBE0", "program": "our DFT code", "values": {"volume": 30.93, "a": 7.537, "b": 13.017, "c": 17.818, "β": 97.7}, "magnetic_order": "ferrimagnetic, undecided", "vCPU_hours": 131, "longest_run": "Our DFT code, PBE0 single point (56 atoms, 2 k-points, spin-polarised): 83 min on 32 vCPUs (Intel Xeon)"}, {"method": "r²SCAN0", "program": "our DFT code", "values": {"volume": 29.87, "a": 7.489, "b": 12.725, "c": 17.719, "β": 97.79}, "magnetic_order": "ferrimagnetic, undecided", "vCPU_hours": 97, "longest_run": "Our DFT code, r²SCAN0 single point (56 atoms, 2 k-points, spin-polarised): 45 min on 32 vCPUs (AMD EPYC)"}, {"method": "r²SCANh", "program": "our DFT code", "values": {"volume": 29.83, "a": 7.479, "b": 12.699, "c": 17.756, "β": 97.86}, "magnetic_order": "ferrimagnetic, undecided", "vCPU_hours": 92, "longest_run": "Our DFT code, r²SCANh single point (56 atoms, 2 k-points, spin-polarised): 52 min on 32 vCPUs (Intel Xeon)"}]}, "without_a_value": [{"methods": ["AM05 in VASP", "BEEF-vdW in VASP", "vdW-DF2 in VASP", "optB88-vdW in VASP", "r²SCAN in ABINIT", "revTPSS in VASP", "r²SCAN-L in VASP"], "why": "It gave no result. It was stopped before it finished."}, {"methods": ["rVV10 in VASP"], "why": "It gave no result. The electrons settled in another state when the bands were calculated."}, {"methods": ["OFR2 in VASP"], "why": "Our set-up doesn't run it."}, {"methods": ["SCAN in VASP"], "why": "Our set-up doesn't run it."}], "notes_on_the_results": {"notes_on_several_methods": [{"methods": ["BLYP", "revPBE", "RPBE", "B3LYP"], "note": "Its relaxation moved far from the starting structure, so its bonding may differ from the real crystal's."}, {"methods": ["PBE+D3", "revPBE+D3", "r²SCAN+D3", "HSE06+D3"], "note": "D3's coefficients change steeply with this crystal's size, which may have given it a false cell, energy, modulus or magnetic order."}]}}